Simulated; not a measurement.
{"title": "On W(110) with an adatom, one W atom takes 6 CO", "sort": "ligands on a metal's adatom", "process": "A model of a step in thermal atomic layer etching. Materials and reagents are varied systematically, so this pair needn't be a known or workable etch.", "surface": "W(110) with an adatom. The reacting atom is the added W. It starts with 4 W as neighbours.", "notation": "Each energy is that of its equation's right side less the left, so it's negative where energy is released. What isn't in square brackets is a gas.", "series": [{"series": "On W(110) with an adatom, one W atom takes one CO after another", "what_changes": "their number", "here": 6}], "method": {"slab": "The slab was cut from the crystal at r²SCAN+rVV10's lattice, with 3 atomic layers, of which the lowest is held at the bulk's places. One further atom sits where the crystal would go on. For this record DFT relaxed all but the 25 held atoms of the slab's 76 (W₇₆), in a periodic cell of 15.81 by 13.69 Å at 55° (1.77 nm²) that is 25 Å high.", "dft": "Plane-wave PAW DFT in our DFT code, with a cutoff of 570 eV (around which the plane waves fade out), a 3×3 mesh of k-points centred on Γ, Gaussian smearing of 0.1 eV and a dipole correction. Each gas is one molecule in a box, at the same cutoff. Structures were converged on r²SCAN+rVV10's own forces, to 0.03 eV/Å unless a doubt says otherwise, by our optimiser, in which a learned potential only chooses the next point. Each energy is then a single point with a search for lower electronic states, magnetic ones included. The values in rev-vdW-DF2 and RPBE are such single points on r²SCAN+rVV10's structures, and not those methods' own minima or saddles. RPBE has no dispersion term, so can put a state that dispersion binds, as it does a large adsorbed molecule, far too high.", "search": "Each changed surface was searched with the potential PET-MAD-S 1.6, learned from r²SCAN without spin, with D3(BJ) added, in 144 relaxations from random starts, short hot dynamics and ligands placed anew. The lowest forms were then annealed and ranked again by a second learned potential, for further starts. Only forms in which every ligand is whole and bonded to the reacting atom, and no other metal atom has moved by over 1.6 Å, were counted. Each ligand also had to be no more than 0.3 Å further from the adatom than from the terrace, unless DFT left it with a short bond to the adatom. More starts were then made from these states' forms and their relatives' (with other ligands, or more or fewer, on this slab or a like one), and most were first relaxed and ranked with a second learned potential. Such a start led DFT to the given form of [the surface with 5 CO on its W atom]. This record's counts and times leave out that ranking, and the starts that weren't kept. Molecules' shapes and spins were searched with the learned potential OrbMol-v2. DFT relaxed the lowest one or few of each, and its own lowest is given. A lower form may exist.", "crystal": "The bulk crystal is W in the space group Im-3m, relaxed in r²SCAN+rVV10, with a 21×21×21 mesh of k-points."}, "known_errors": ["This sort of step hasn't been checked against measurements on surfaces.", "A search with twice the effort and another seed led DFT to a form of one of the changed surfaces over 0.1 eV lower in 11 of 46 repeated cases (by up to 1.33 eV). Those repeats were made without any deeper search. On halides, slabs with 1.5 to 2.1 times the atoms changed 12 cases' energies by 0.076 eV on average (2.1% of their mean size), and by at most 0.22. VASP, on the same structures and where it found the same total moments, changed 26 cases' energies by 0.035 eV on average (1.3% of their mean size), and by at most 0.18. A finer k-mesh changed 24 cases' energies by 0.007 eV on average (0.2% of their mean size), and by at most 0.08.", "Molecules and crystals passed our check of the changes between like cases, against measured or tabulated enthalpies, which include the vibrations that these energies lack. r²SCAN+rVV10's mean errors, with their shares of the enthalpies' mean size, were 0.17 eV (5%) for 19 sublimations of halides, 0.10 eV (9%) for 13 gaseous dimers and adducts, 0.31 eV (33%) for 9 gas reactions that each exchange two to four F for Cl (half of it from InF₃ alone) and 0.33 eV (35%) for 4 reactions that form gaseous acetylacetonates. In the first two groups its values mostly lie above the enthalpies. On r²SCAN+rVV10's structures the four shares were 4, 8, 50 and 52% in HSE06-D3(BJ); 11, 10, 39 and 46% in rev-vdW-DF2; 43, 42, 41 and 53% in RPBE; 4, 5, 35 and 24% in ωB97M-V.", "No carbonyl was checked against measurements, and these methods may all bind CO far too strongly. The hybrids bind two CO to gaseous CoCl₂, NiCl₂ and CuCl 24 to 59% more weakly than r²SCAN+rVV10 does.", "Energies are electronic ones, extrapolated to no smearing, with no zero-point, thermal or entropy terms and no spin–orbit coupling. They hold for this slab and coverage, and the slab's size wasn't varied for this case.", "These are differences between minima. No barrier was calculated, nor any decomposition of the ligands, and each gas is the one written molecule, though some would condense or form larger ones."], "values": [{"quantity": "energy to take up the last ligand", "definition": "[the surface with 5 CO on its W atom] + CO → [the surface with 6 CO on its W atom]", "eV": {"r²SCAN+rVV10": 0.03, "rev-vdW-DF2": 0.0, "RPBE": 0.28}, "agreement": "The 2 methods with dispersion span 0.03 eV."}, {"quantity": "energy for the atom to leave with its ligands", "definition": "[the surface with 6 CO on its W atom] → [the surface without its W atom] + W(CO)₆", "eV": {"r²SCAN+rVV10": 5.36, "rev-vdW-DF2": 4.84, "RPBE": 2.24}, "agreement": "The 2 methods with dispersion agree on the sign, and span 0.52 eV, or 10% of r²SCAN+rVV10's value. RPBE, without dispersion, has the same sign as r²SCAN+rVV10."}, {"quantity": "energy of the whole removal from this site", "definition": "[the starting surface] + 6 CO → [the surface without its W atom] + W(CO)₆", "eV": {"r²SCAN+rVV10": -6.28, "rev-vdW-DF2": -5.95, "RPBE": -5.34}, "agreement": "The 2 methods with dispersion agree on the sign, and span 0.33 eV, or 5% of r²SCAN+rVV10's value. RPBE, without dispersion, has the same sign as r²SCAN+rVV10."}, {"quantity": "energy of the whole removal from the bulk crystal", "definition": "[one W atom's share of the bulk crystal] + 6 CO → W(CO)₆", "eV": {"r²SCAN+rVV10": -5.09, "rev-vdW-DF2": -4.96, "RPBE": -4.41}, "agreement": "The 2 methods with dispersion agree on the sign, and span 0.13 eV, or 3% of r²SCAN+rVV10's value. RPBE, without dispersion, has the same sign as r²SCAN+rVV10."}], "notes": ["In the search for the surface with 5 CO on its W atom, the learned potential met a form 0.63 eV below the given one, in which a ligand broke up or bonded to another atom than a metal's, and which DFT didn't calculate. That form was passed over, so the state may be metastable.", "With 5 CO, a ligand lies over 0.3 Å nearer to a terrace atom than to the adatom, but still has a bond to both.", "In the surface with 5 CO on its W atom one CO has a Bader charge of -1.3, so the surface has reduced it, and it's no longer a plain neutral donor.", "With 5 CO, a CO is bound side-on, by its O too.", "In the search for the surface with 6 CO on its W atom, the learned potential met a form 0.42 eV below its own lowest, in which a ligand was no longer bonded to the reacting atom, and which DFT didn't calculate. That form was passed over, so the state may be metastable.", "In the surface with 6 CO on its W atom one CO has a Bader charge of -1.5, so the surface has reduced it, and it's no longer a plain neutral donor.", "With 6 CO, a CO is bound side-on, by its O too."], "states": {"about": "All of these are r²SCAN+rVV10's, unless a key names another method. An atom's number is its place in the cell, and a bonded neighbour is any atom within about 1.3 times the sum of the covalent radii. Where a molecule has no bound empty level, its LUMO is a state of its box. A d band's centre is taken from 10 eV below the Fermi level to 5 eV above. The dipole is the whole cell's, and is positive where its positive end is on top. Numbers differ from state to state. Positions are those of the reacting atom, its ligands and their bonded neighbours, or of the atoms around a vacancy, with the vacuum along +z.", "each": [{"state": "the starting surface", "formula": "W₇₆", "bonded_neighbours_Å": {"W76": "W63 2.44, W64 2.44, W59 2.77, W68 2.77"}, "bonds_that_tie_it_to_the_surface_Å": {"W76": [2.44, 2.44, 2.77, 2.77]}, "bader_charges_e": {"W76": -0.19}, "work_function_eV": 4.59, "d_band_centres_from_the_fermi_level_eV": {"W76": 0.05}, "dipole_e_Å": 0.34, "positions_Å": "W59 11.06 2.30 10.45; W63 9.45 4.47 10.34; W64 12.68 4.47 10.34; W68 11.06 6.64 10.45; W76 11.06 4.47 12.17"}, {"state": "the surface with 5 CO on its W atom", "formula": "W₇₆C₅O₅", "other_starts_relaxed_by_dft_lie_higher_by_eV": [0.88, 0.9, 0.97, 1.37, 1.38], "bonded_neighbours_Å": {"W76": "C83 2.06, C85 2.13, C79 2.13, C81 2.45, C77 2.46, O82 2.17, O78 2.17, W64 2.67, W63 2.67, W68 3.00, W59 3.05"}, "bonds_that_tie_it_to_the_surface_Å": {"W76": [2.67, 2.67, 3.0, 3.05]}, "ligands'_bonds_to_metal_atoms_Å": ["CO: C77–W59 2.15, C77–W60 2.20, C77–W64 2.41, C77–W76 2.46, O78–W76 2.17", "CO: C79–W63 2.17, C79–W67 2.29, C79–W68 2.36, C79–W76 2.13, O80–W67 2.06", "CO: C81–W58 2.20, C81–W59 2.15, C81–W63 2.41, C81–W76 2.45, O82–W76 2.17", "CO: C83–W76 2.06", "CO: C85–W64 2.17, C85–W68 2.36, C85–W69 2.29, C85–W76 2.13, O86–W69 2.06"], "rise_from_its_starting_place_Å": 0.23, "bader_charges_e": {"W76": 1.58, "C77": -0.03, "C79": -0.16, "C81": -0.03, "C83": 0.99, "C85": -0.16, "sum over the ligands": -5.07}, "work_function_eV": 5.24, "d_band_centres_from_the_fermi_level_eV": {"W76": -0.81}, "dipole_e_Å": -0.29}, {"state": "the surface with 6 CO on its W atom", "formula": "W₇₆C₆O₆", "other_starts_relaxed_by_dft_lie_higher_by_eV": [0.07, 0.07], "bonded_neighbours_Å": {"W76": "C79 2.05, C87 2.05, C83 2.07, C81 2.10, C77 2.15, C85 2.15, W64 2.83, W60 2.97, W59 2.97"}, "bonds_that_tie_it_to_the_surface_Å": {"W76": [2.83, 2.97, 2.97]}, "ligands'_bonds_to_metal_atoms_Å": ["CO: C77–W59 2.37, C77–W63 2.19, C77–W64 2.13, C77–W76 2.15, O78–W63 2.13, O78–W68 2.24", "CO: C79–W76 2.05", "CO: C81–W55 2.13, C81–W59 2.41, C81–W60 2.39, C81–W76 2.10, O82–W55 2.11", "CO: C83–W76 2.07", "CO: C85–W60 2.39, C85–W64 2.13, C85–W65 2.19, C85–W76 2.15, O86–W65 2.13, O86–W69 2.24", "CO: C87–W76 2.05"], "rise_from_its_starting_place_Å": 0.63, "bader_charges_e": {"W76": 1.55, "C77": -0.38, "C79": 0.94, "C81": -0.12, "C83": 0.96, "C85": -0.38, "C87": 0.94, "sum over the ligands": -4.9}, "work_function_eV": 4.91, "d_band_centres_from_the_fermi_level_eV": {"W76": -1.35}, "dipole_e_Å": 0.03, "positions_Å": "W55 12.64 -0.06 10.40; W59 11.03 2.27 10.52; W60 14.26 2.27 10.52; W63 9.41 4.46 10.34; W64 12.65 4.54 10.27; W65 15.88 4.46 10.34; W68 11.01 6.73 10.44; W69 14.28 6.73 10.45; W76 12.65 3.27 12.80; C77 11.10 4.31 11.72; O78 10.28 5.36 12.05; C79 11.20 2.52 14.05; O80 10.40 2.09 14.73; C81 12.66 1.32 12.01; O82 12.65 0.13 12.50; C83 12.62 5.00 13.94; O84 12.60 5.94 14.58; C85 14.19 4.33 11.72; O86 15.01 5.37 12.06; C87 14.13 2.57 14.04; O88 14.96 2.19 14.72"}, {"state": "CO", "formula": "CO", "bader_charges_e": {"C1": 1.21}}, {"state": "the surface without its W atom", "formula": "W₇₅", "work_function_eV": 4.94, "dipole_e_Å": 0.0}, {"state": "W(CO)₆", "formula": "WC₆O₆", "bonded_neighbours_Å": {"W1": "C12 2.05, C10 2.05, C8 2.05, C4 2.05, C2 2.05, C6 2.05"}, "bader_charges_e": {"W1": 1.63, "C2": 0.9, "C4": 0.9, "C6": 0.9, "C8": 0.9, "C10": 0.9, "C12": 0.9}, "homo_lumo_gap_eV": {"r²SCAN+rVV10": 3.86}, "positions_Å": "W1 9.01 8.52 8.48; C2 7.23 7.69 7.91; O3 6.23 7.23 7.59; C4 10.79 9.36 9.06; O5 11.78 9.82 9.38; C6 9.34 6.94 9.74; O7 9.53 6.06 10.44; C8 9.96 7.53 6.97; O9 10.49 6.97 6.12; C10 8.05 9.52 10.00; O11 7.52 10.08 10.84; C12 8.67 10.11 7.23; O13 8.48 10.99 6.53"}]}, "run_times": ["r²SCAN+rVV10 relaxation in our DFT code, with the learned potential PET-MAD choosing the steps, 10 runs (76 to 88 atoms): 631 to 1,996 s each on 32 vCPUs (AMD EPYC, Intel Xeon, Intel Xeon 6975P-C).", "r²SCAN+rVV10 single point in our DFT code, with a search for lower electronic states, 10 runs (76 to 88 atoms): 640 to 1,860 s each on 32 vCPUs (AMD EPYC, AMD EPYC 9755, Intel Xeon).", "rev-vdW-DF2 single point in our DFT code, with a search for lower electronic states, 2 runs (75 to 76 atoms): 688 to 737 s each on 16 vCPUs (AMD EPYC 9755, Intel Xeon).", "RPBE single point in our DFT code, with a search for lower electronic states, 2 runs (75 to 76 atoms): 430 to 644 s each on 16 vCPUs (AMD EPYC, Intel Xeon 6975P-C).", "search for low forms with the learned potential PET-MAD and D3(BJ), 7 runs (75 to 88 atoms): 729 to 1,509 s each on 16 vCPUs (AMD EPYC).", "anneals by molecular dynamics, and relaxations with a learned potential, and not DFT, 3 runs (75 to 88 atoms): 36 to 152 s each on one shared H100.", "rev-vdW-DF2 single point in our DFT code, with a search for lower electronic states, 2 runs (86 to 88 atoms): 329 to 539 s each on 32 vCPUs (AMD EPYC, AMD EPYC 9755).", "RPBE single point in our DFT code, with a search for lower electronic states, 2 runs (86 to 88 atoms): 342 to 508 s each on 32 vCPUs (AMD EPYC, AMD EPYC 9755).", "search for a molecule's low forms with the learned potential OrbMol-v2, 2 runs (3 to 13 atoms): 7 to 98 s each on 8 vCPUs (AMD EPYC, Intel Xeon).", "r²SCAN+rVV10 relaxation of a molecule in our DFT code, with the learned potential OrbMol-v2 choosing the steps, 2 runs (2 to 13 atoms): 11 to 75 s each on 16 vCPUs (AMD EPYC, Intel Xeon).", "r²SCAN+rVV10 single point of a molecule in our DFT code, with a search for lower electronic states (2 atoms): 36 s on 8 vCPUs (AMD EPYC).", "rev-vdW-DF2 single point of a molecule in our DFT code, with a search for lower electronic states (2 atoms): 18 s on 8 vCPUs (AMD EPYC).", "RPBE single point of a molecule in our DFT code, with a search for lower electronic states (2 atoms): 11 s on 8 vCPUs (AMD EPYC).", "r²SCAN+rVV10 relaxation in our DFT code, with the learned potential PET-MAD choosing the steps (75 atoms): 253 s on 16 vCPUs (Intel Xeon).", "r²SCAN+rVV10 single point in our DFT code, with a search for lower electronic states (75 atoms): 1,150 s on 16 vCPUs (AMD EPYC).", "r²SCAN+rVV10 single point of a molecule in our DFT code, with a search for lower electronic states (13 atoms): 80 s on 16 vCPUs (AMD EPYC 9755).", "rev-vdW-DF2 single point of a molecule in our DFT code, with a search for lower electronic states (13 atoms): 29 s on 16 vCPUs (AMD EPYC).", "RPBE single point of a molecule in our DFT code, with a search for lower electronic states (13 atoms): 17 s on 16 vCPUs (AMD EPYC).", "r²SCAN+rVV10 single point of the bulk crystal in our DFT code, with a search for lower electronic states (1 atoms): 7 s on 16 vCPUs (Intel Xeon 6975P-C).", "rev-vdW-DF2 single point of the bulk crystal in our DFT code, with a search for lower electronic states (1 atoms): 9 s on 16 vCPUs (Intel Xeon 6975P-C).", "RPBE single point of the bulk crystal in our DFT code, with a search for lower electronic states (1 atoms): 7 s on 16 vCPUs (Intel Xeon 6975P-C)."]}